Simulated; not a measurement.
{"formula": "ZrRhP", "space_group": "P2_1/m", "property": "orbital make-up of the electronic states", "method": {"name": "r²SCAN, with Löwdin's projections of the states", "program": "our DFT code", "known_error": "In our tests on 61 crystals, our DFT code and VASP agreed within 0.05 eV on a centre and 1 point on a share nine times in ten, but another choice of orbitals often changes a share by 10 to 60% of itself, and typically moves a centre by 0.1 eV, or by 0.3 for an early metal's d and 0.7 for a metal's p."}, "notes": ["Our DFT code projects the states on free atoms' orbitals, made orthogonal by Löwdin's method, and our own script averages over energy, so counts and shares are approximate.", "A shell's centre is the mean energy of the middle 80% of its filled states, over all its element's atoms, and its marks are the means around their 10% and 90% points. Its count includes its share of the bonds, so a formally empty shell has one too.", "Energies are from the Fermi level, and states are counted down to −12 eV, or −17 for Zr 4d and P 3p. A shell may have gaps between its marks, so its centre is a mean and needn't be a level. Weight in a distant band can pull a mark far out, and the centre too.", "Densities of states are of both spins, and are converged to about 5%, except beside narrow peaks and in dips. Those at the Fermi level are averaged over about 0.1 eV, so beside a steep edge they take in its tail.", "The rest of the states lies in shells that aren't named, such as most elements' outer s, or in no orbital, as between the atoms. Most metals' empty p shells aren't projected on, so their neighbours' counts and shares take in part of that weight."], "caution": "The crystal's structure or ground state is in some doubt; see the notes after the results.", "structure": {"cell": {"a": 6.481, "b": 3.823, "c": 11.131, "beta": 90.36}, "sites": [["Zr", "2e", 0.029, 0.25, 0.2095], ["Zr", "2e", 0.5297, 0.25, 0.1201], ["Zr", "2e", 0.6555, 0.25, 0.4212], ["Rh", "2e", 0.0099, 0.25, 0.5919], ["Rh", "2e", 0.1463, 0.25, 0.9581], ["Rh", "2e", 0.6303, 0.25, 0.7066], ["P", "2e", 0.2388, 0.25, 0.4171], ["P", "2e", 0.266, 0.25, 0.75], ["P", "2e", 0.7589, 0.25, 0.9176]], "relaxed_in": "r²SCAN", "starting_structure": "a calculated one from the Alexandria database"}, "values": {"filled_shells": {"Zr 4d": {"electrons_per_atom": 3.1, "centre_eV": -3.21, "lower_mark_eV": -7.9, "upper_mark_eV": -0.8}, "Rh 4d": {"electrons_per_atom": 8.2, "centre_eV": -3.31, "lower_mark_eV": -5.8, "upper_mark_eV": -1.3}, "P 3p": {"electrons_per_atom": 3.6, "centre_eV": -5.06, "lower_mark_eV": -6.8, "upper_mark_eV": -1.8}}, "states_at_the_fermi_level_per_eV_per_atom": 0.28, "mean_states_per_eV_per_atom_in_ranges_from_the_fermi_level": {"−1.5 to 0 eV": 0.49, "−0.3 to 0 eV": 0.26, "0 to 0.3 eV": 0.28, "0 to 1.5 eV": 0.52}, "shares_at_the_fermi_level_percent": {"Zr 4d": 53, "Rh 4d": 31, "P 3p": 9, "the rest": 7}, "states_at_the_fermi_level_per_eV_per_atom_of_its_element": {"Zr 4d": 0.45, "Rh 4d": 0.26, "P 3p": 0.076}}, "ground_state": {"method": "r²SCAN", "program": "our DFT code", "energy_above_hull_meV_per_atom": 19, "magnetic_order": "none"}, "notes_on_the_results": {"notes": ["Within 1.5 eV of the Fermi level the density of states, per eV and atom and averaged over about 0.1 eV, is highest (0.77) at the lower end of that range. Within 1.5 eV of the Fermi level it is lowest (0.25) at −0.10 eV.", "The remaining notes are on the crystal's structure and ground state.", "The crystal lies 19 meV per atom above another structure of this formula, one from the Materials Project in space group Pnma."]}, "run_times": {"this_property": ["Our DFT code, r²SCAN single point with density of states (18 atoms, 216 k-points, 1,020-point k-mesh for the density of states): 1.8 min on 16 vCPUs (Intel Xeon)."]}}